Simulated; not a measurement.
{"formula": "Cs3Y2PaS6", "space_group": "C2/m", "property": "electric field gradients and quadrupole couplings", "method": {"name": "r²SCAN+rVV10", "program": "dft", "known_error": "In our tests on 74 crystals, none a known magnet or with a U, 83 quadrupole couplings lay typically 10% from the measured ones, but small ones can be far off, and in four salts with nearly degenerate d orbitals Fe's Mössbauer splittings were mostly 1.6 to 3 times too large."}, "notes": ["The gradients are for atoms at rest. Vzz is the tensor's principal value of largest size. A coupling is the size of eQVzz/h, for the isotope's tabulated quadrupole moment Q (Stone, IAEA, INDC(NDS)-0833, 2021). A site's number counts its element's sites in the structure's order.", "Spin–orbit coupling is left out, which can move the gradients at and beside Pa. In our tests it moved some heavy elements' by next to nothing, and Bi's in Bi₂Se₃ by over half.", "The gradients are those of the magnetic state, whose order, uneven filling of the orbitals or slight distortion can give a site a gradient or an asymmetry that the structure's symmetry forbids. Where it makes a site's atoms differ, the largest is given. An NQR line leaves out the hyperfine field of that order, which would split it.", "The remaining notes are on the crystal's structure and ground state.", "Few compounds of Pa have been made, so a missing competing phase is likelier than usual.", "A partly filled 5f shell has several states in r²SCAN, and a calculation can end in one that is up to 0.1 eV per atom above the lowest, with another gap and another ranking of the magnetic orders.", "r²SCAN puts the filled 5f levels of protactinium too high and the empty ones too low, which can close a gap.", "r²SCAN+rVV10 can give a metal moments that are too large, or that the real one lacks, and can choose the wrong order."], "caution": "Some of these results are doubtful; see the notes after them.", "structure": {"cell": {"a": 7.036, "b": 12.187, "c": 8.377, "beta": 106.26}, "sites": [["Cs", "2a", 0, 0, 0], ["Cs", "4g", 0, 0.3321, 0], ["Y", "4h", 0, 0.1666, 0.5], ["Pa", "2d", 0, 0.5, 0.5], ["S", "4i", 0.2291, 0, 0.6849], ["S", "8j", 0.2278, 0.3337, 0.6844]], "relaxed_in": "r²SCAN+rVV10", "starting_structure": "a calculated one from the Alexandria database"}, "values": {"sites": {"Cs1": {"Vzz_1e21_V_per_m2": -16.8, "asymmetry": 0.02, "isotope": "133Cs", "quadrupole_coupling_size_MHz": 1.39, "highest_NQR_line_MHz": 0.298}, "Cs2": {"Vzz_1e21_V_per_m2": -16.8, "asymmetry": 0.01, "isotope": "133Cs", "quadrupole_coupling_size_MHz": 1.39, "highest_NQR_line_MHz": 0.298}, "Y": {"Vzz_1e21_V_per_m2": 2.02, "asymmetry": 0.02}, "Pa": {"Vzz_1e21_V_per_m2": null}, "S1": {"Vzz_1e21_V_per_m2": -0.97, "asymmetry": 0.6, "Vzz_axis": "towards a neighbouring Pa", "isotope": "33S", "quadrupole_coupling_size_MHz": 1.64, "highest_NQR_line_MHz": 0.866}, "S2": {"Vzz_1e21_V_per_m2": -0.98, "asymmetry": 0.63, "Vzz_axis": "towards a neighbouring Pa", "isotope": "33S", "quadrupole_coupling_size_MHz": 1.64, "highest_NQR_line_MHz": 0.872}}}, "ground_state": {"method": "r²SCAN+rVV10", "program": "dft", "energy_above_hull_meV_per_atom": 23, "magnetic_order": "antiferromagnetic"}, "notes_on_the_results": {"notes": ["In 10²¹ V/m², Vzz comes out as +11.5 (asymmetry 0.01) at Pa. That isn't given as a value, since the f shell may be partly filled, and this calculation can't be relied on for which of its orbitals are filled.", "By Löwdin's projections, S1's p orbital along the axis of Vzz holds 1.55 electrons, and the two across it 1.57 each on average; S2's p orbital along the axis of Vzz holds 1.55 electrons, and the two across it 1.57 each on average. These counts move charge from anions to cations, so they compare only between sites with like neighbours, and to about 0.03 electron. In our tests an imbalance of under 0.2 electron followed the gradient poorly.", "At Cs1, Cs2 and Y, a coarser mesh of k-points may change the gradient by up to a quarter, or by 0.04 × 10²¹ V/m² where it is small.", "The remaining notes are on the crystal's structure and ground state.", "The ground state's moments on protactinium are the spins alone, without the orbital moments that spin–orbit coupling brings. The real moments on protactinium, and their order, may be quite different, or they may vanish."]}, "run_times": {"this_property": ["r²SCAN+rVV10 single point with electric field gradients, 2 runs (24 atoms, spin-polarised): 93 s (147 k-points) and 8.4 min (288 k-points) on 16 vCPUs.", "r²SCAN+rVV10 single point (24 atoms, 147 k-points, spin-polarised): 2.7 min on 16 vCPUs (Intel Xeon).", "Together these used 3.4 vCPU-hours."]}}